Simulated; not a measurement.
{"formula": "MnFeSi", "space_group": "P-62m", "property": "surface energy and work function", "of": {"face": "(1 0 -1 0)", "termination": "Mn, with Si at 0.32 Å beneath it as cut"}, "method": {"name": "r²SCAN on a slab", "program": "dft", "known_error": "In our r²SCAN tests on four faces of Fe and Ni, work functions were 0.25 to 1.0 eV too low, and Fe's mean surface energy matched measurement; other magnets' are untested."}, "notes": ["The slab was started in the crystal's magnetic order, and no other was tried at the face.", "The surface stress is rough: in our test on one face of a metal, it went from 0.8 to 1.9 N/m with the mesh and the thickness.", "The moments are sizes, for each element's outermost atoms, however deep those lie. Each is within a sphere whose radius is about 0.4 of its atom's shortest bond, so a change in that bond at the face changes the value by that alone.", "The cut breaks 20.4 Mn–Fe (2.67 Å), 20.4 Mn–Si (2.50 Å) and 10.2 Fe–Si (2.37 Å) bonds per nm², for the two new faces together.", "The slab is bare and stoichiometric. A learned potential (PET-OMat) chose its cut and starting positions, from which r²SCAN relaxed it. A reconstruction may have been missed, and no other thickness was tried.", "The remaining notes are on the crystal's structure and ground state.", "r²SCAN puts the magnetic metals Cr, Fe and Co too low in energy beside many of their compounds, so one that has been made can seem unstable, most of all where that element is among its competing phases.", "r²SCAN can give a metal moments that are too large, or that the real one lacks, and can choose the wrong order.", "r²SCAN's large moments on Mn made several metals' volumes over 5% too large in our tests."], "caution": "The crystal's structure or ground state is in some doubt; see the notes after the results.", "structure": {"cell": {"a": 6.389, "c": 3.075}, "sites": [["Mn", "3f", 0.3907, 0, 0], ["Fe", "3g", 0.7318, 0, 0.5], ["Si", "1a", 0, 0, 0], ["Si", "2d", "1/3", "2/3", 0.5]], "relaxed_in": "r²SCAN", "starting_structure": "a calculated one from the Open Quantum Materials Database", "slab": {"atoms": 18, "thickness_A": 11.1, "surface_cell": {"a": 3.07, "b": 6.39, "gamma": 90.0}}}, "values": {"surface_energy_J_per_m2": 2.27, "work_function_eV": 4.41, "tensile_surface_stress_averaged_over_directions_N_per_m": 1.1, "outer_atoms_move_out_from_slab_middle_A": {"Mn": -0.09}, "moment_within_spheres_of_topmost_atoms_μB": {"Mn": 3.58, "Fe": 2.45}, "their_moment_within_spheres_in_the_crystal_μB": {"Mn": 3.16, "Fe": 2.02}}, "ground_state": {"method": "r²SCAN", "program": "dft", "energy_above_hull_meV_per_atom": 12, "magnetic_order": "ferromagnetic"}, "notes_on_the_results": {"notes": ["The remaining notes are on the crystal's structure and ground state.", "The crystal lies 12 meV per atom above another structure of this formula, one built by analogy with a form of MnNiSi, in space group Pnma."]}, "run_times": {"this_property": ["The learned potential PET-OMat, first guess at the structure, which DFT may not use (9 atoms): 12 s on 4 vCPUs (Intel Xeon).", "The learned potential PET-OMat, screening and relaxations of candidate slabs, 3 runs (at most 96 atoms): from 36 s (1 face) to 2.9 min (10 faces) on 16 vCPUs, summing to 5.2 min.", "r²SCAN relaxation in a fixed cell, 3 runs (spin-polarised, cell with vacuum, 5 steps): from 57 s (18 atoms, 72 k-points) to 4.4 min (45 atoms, 36 k-points) on 16 vCPUs (AMD EPYC), summing to 7.2 min.", "r²SCAN single point, 6 runs (spin-polarised): from 55 s (9 atoms, 1,944 k-points) to 2.5 min (45 atoms, 64 k-points, cell with vacuum) on 16 vCPUs (AMD EPYC), summing to 9.3 min.", "Together these used 5.8 vCPU-hours.", "These runs were for 3 cuts of its faces together."]}}